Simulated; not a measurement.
{"formula": "LaAgTeS", "space_group": "R-3m", "property": "electric field gradients and quadrupole couplings", "method": {"name": "r²SCAN+rVV10", "program": "dft", "known_error": "In our tests on 74 crystals, 83 quadrupole couplings of various elements lay typically 10% from the measured ones, and within 25% four times in five, though small ones can be far off."}, "notes": ["The gradients are for atoms at rest. Vzz is the tensor's principal value of largest size. A coupling is the size of eQVzz/h, for the isotope's tabulated quadrupole moment Q (Stone, IAEA, INDC(NDS)-0833, 2021).", "Spin–orbit coupling is left out, which can move the gradients at and beside Te. In our tests it moved some heavy elements' by next to nothing, and Bi's in Bi₂Se₃ by over half.", "The remaining notes are on the crystal's structure and ground state.", "r²SCAN+rVV10 puts Cu's and Ag's filled d levels too high, so such a compound's gap is typically 0.6 to 1.1 eV too narrow, and can close.", "With spin–orbit coupling a gap in r²SCAN+rVV10 is usually too narrow, so it needn't be nearer the real one than the gap without."], "values": {"sites": {"Ag": {"Vzz_1e21_V_per_m2": -0.68, "asymmetry": 0.0}, "La": {"Vzz_1e21_V_per_m2": 4.01, "asymmetry": 0.0, "Vzz_axis": "along c (towards a neighbouring S)", "isotope": "139La", "quadrupole_coupling_size_MHz": 20.0, "highest_NQR_line_MHz": 4.28}, "Te": {"Vzz_1e21_V_per_m2": 1.28, "asymmetry": 0.0}, "S": {"Vzz_1e21_V_per_m2": -0.55, "asymmetry": 0.0, "isotope": "33S", "quadrupole_coupling_size_MHz": 0.922, "highest_NQR_line_MHz": 0.461}}}, "structure": {"cell": {"a": 4.676, "c": 35.118}, "sites": [["Ag", "6c", 0, 0, 0.1928], ["La", "6c", 0, 0, 0.3861], ["Te", "6c", 0, 0, 0.1115], ["S", "6c", 0, 0, 0.3034]], "relaxed_in": "r²SCAN+rVV10", "starting_structure": "a calculated one from the Alexandria database"}, "ground_state": {"method": "r²SCAN+rVV10", "program": "dft", "energy_above_hull_meV_per_atom": 14, "magnetic_order": "none"}, "run_times": {"this_property": ["r²SCAN+rVV10 single point with electric field gradients (8 atoms, 242 k-points): 15 s on 4 vCPUs (AMD EPYC)."]}}